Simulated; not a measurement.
{"formula": "PdAuF4", "space_group": "C2/c", "property": "magnetic ground state among collinear orders", "method": {"name": "r²SCAN", "program": "dft", "known_error": "On oxides and halides that come out as metals without a U in our tests, it told rightly whether a magnet has a net moment or is an antiferromagnet in 25 of 44, and gave moments to 32 of 38 that have no magnetic order. Its competing phases and elements may have used any of our builds. Put on one zero, their energies agreed within 0.13 meV per atom in nine of ten, but about one magnetic run in fifty ended in another state."}, "notes": ["The moments are spins alone, and a site's is that within a sphere whose radius is about 0.4 of its atom's shortest bond.", "A label such as F2 counts that element's sites, in the structure's order.", "The values with spin–orbit coupling rest on a further run, with no atom moved and the spins started along c. All the others leave it out.", "Without a U, r²SCAN can turn an insulating oxide or halide with moments into a metal.", "r²SCAN can give a metal moments that are too large, or that the real one lacks, and can choose the wrong order."], "caution": "Some of these results are doubtful; see the notes after them.", "structure": {"cell": {"a": 7.008, "b": 12.857, "c": 5.419, "beta": 128.07}, "sites": [["Pd", "4e", 0, 0.3109, 0.25], ["Au", "4a", 0, 0, 0], ["F", "8f", 0.1842, 0.4237, 0.2124], ["F", "8f", 0.1992, 0.1993, 0.249]], "relaxed_in": "r²SCAN", "starting_structure": "a calculated one from the Alexandria database"}, "values": {"magnetic_order": "antiferromagnetic", "kind_of_order_is_decided_in_this_method": true, "net_moment_μB_per_formula_unit": 0.0, "site_moments_μB": {"Pd": [0.83, -0.83], "F2": [0.13, -0.13]}, "with_spin_orbit": {"sizes_of_spin_moments_μB": {"Pd": 0.85}}, "without_it_on_the_same_k_points": {"sizes_of_spin_moments_μB": {"Pd": 0.84}}, "list_of_orders": [{"order": "the ground state's order (spins opposed in none of the Pd–Pd pairs at 3.22 Å, none at 5.39 Å and all at 5.54 Å)", "energy_meV_per_magnetic_atom": -11.3}, {"order": "spins opposed in half of the Pd–Pd pairs at 3.22 Å, all at 5.39 Å and half at 5.54 Å", "energy_meV_per_magnetic_atom": -6.0}, {"order": "spins opposed in all of the Pd–Pd pairs at 3.22 Å, none at 5.39 Å and all at 5.54 Å", "energy_meV_per_magnetic_atom": -4.2}, {"order": "spins opposed in half of the Pd–Pd pairs at 3.22 Å, none at 5.39 Å and all at 5.54 Å", "energy_meV_per_magnetic_atom": -1.8}, {"order": "parallel spins", "energy_meV_per_magnetic_atom": 0}]}, "ground_state": {"method": "r²SCAN", "program": "dft", "energy_above_hull_meV_per_atom": 95}, "notes_on_the_results": {"notes": ["By their coarse meshes of k-points, the list's energies can be several meV off.", "Spins are parallel out to 5.42 Å, and opposed in all of the Pd–Pd pairs at 5.57 Å and in none at 5.63 Å. The spins form alternating (1 0 −1) layers, 2.7 Å apart.", "This is the lowest state found from 18 collinear starts. The list's distances and energies, per Pd, are from rougher runs with fewer k-points, on the structure relaxed from parallel spins. With the two compared states relaxed and with the full k-points, this state lies 6.0 meV per Pd below parallel spins. The list leaves out further states, from +1.8 up."]}}